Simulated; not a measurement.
{"formula": "YTiO3", "space_group": "Pnma", "property": "the elastic constants, and the bulk, shear and Young's moduli", "method": {"name": "small strains, starting from the crystal as relaxed in r²SCAN+D4", "program": "our DFT code", "run_in": "r²SCAN+D4", "as_run": ["Our DFT code strained the relaxed crystal, in r²SCAN+D4."], "in_general": "The cell is strained slightly along each independent direction, its atoms are relaxed, and the elastic constants are read from the stresses, in the ground state's own method and magnetic order. The moduli are Hill's means for a dense polycrystal at 0 K. They say how a perfect crystal gives at first, and nothing of when it yields or breaks. Our DFT code, VASP or ABINIT gives the forces and stresses, and our own scripts fit the constants to them. Outside our DFT code they also relax the atoms, and they correct VASP's stress for its cutoff."}, "notes": ["Our DFT code strained the relaxed crystal, in r²SCAN+D4."], "values": {"bulk_modulus_in_GPa": 197, "shear_modulus_in_GPa": 85, "Young's_modulus_in_GPa": 223}, "structure": {"cell": {"a": 5.697, "b": 7.579, "c": 5.293}, "sites": [["Y", "4c", 0.0751, 0.25, 0.4761], ["Ti", "4a", 0, 0, 0], ["O", "4c", 0.4568, 0.25, 0.6226], ["O", "8d", 0.1927, 0.5573, 0.6903]], "relaxed_in": "r²SCAN+D4", "starting_structure": "a measured one from the Crystallography Open Database"}, "notes_on_the_results": {"notes": ["Elastic constants in GPa (atoms relaxed under strains of about 1%, x along a and y in the plane of a and b): C₁₁ = 324, C₁₂ = 154, C₁₃ = 166, C₂₂ = 300, C₂₃ = 113, C₃₃ = 300, C₄₄ = 76.6, C₅₅ = 88.0, C₆₆ = 102.", "A polycrystal, by Hill's mean: bulk modulus 197 GPa, shear modulus 85.1 GPa, Young's modulus 223 GPa, Poisson's ratio 0.31.", "A scan of these strained cells with the program dftd4 found no sharp step in D4."]}, "run_times": {"this_calculation": ["Our DFT code, r²SCAN+D4 relaxation in a fixed cell for the elastic constants, 7 runs (20 atoms, 1,404 k-points, spin-polarised): from 3.8 min (2 steps) to 15 min (5 steps) on 16 vCPUs, summing to 59 min.", "dftd4, D4 dispersion coefficients under strain (20 atoms): 1 s on 4 vCPUs (AMD EPYC).", "Together these used 16 vCPU-hours."]}}